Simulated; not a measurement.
{"formula": "BaAlRuO6", "space_group": "P312", "property": "orbital make-up of the electronic states", "method": {"name": "r²SCAN, with Löwdin's projections of the states", "program": "our DFT code", "known_error": "In our tests on 61 crystals, our DFT code and VASP agreed within 0.05 eV on a centre and 1 point on a share nine times in ten, but another choice of orbitals often changes a share by 10 to 60% of itself, and typically moves a centre by 0.1 eV, or by 0.3 for an early metal's d and 0.7 for a metal's p."}, "notes": ["Our DFT code projects the states on free atoms' orbitals, made orthogonal by Löwdin's method, and our own script averages over energy, so counts and shares are approximate.", "A shell's centre is the mean energy of the middle 80% of its filled states, over all its element's atoms, and its marks are the means around their 10% and 90% points. Its count includes its share of the bonds, so a formally empty shell has one too.", "What a shell has below the lowest energy that is counted, as in the 2s bands of N, O and F, is left out, so its count can be short.", "Energies are from the valence-band top, and states are counted down to −12 eV, or −17 for Ba 5p. A shell may have gaps between its marks, so its centre is a mean and needn't be a level. Weight in a distant band can pull a mark far out, and the centre too.", "The shares of the highest filled and the lowest empty state are means over any states that are degenerate with them. Those within 0.3 eV can differ, since a flatter band nearby can outweigh that state.", "The rest of the states lies in shells that aren't named, such as most elements' outer s, or in no orbital, as between the atoms. Most metals' empty p shells aren't projected on, so their neighbours' counts and shares take in part of that weight.", "The empty d shell of Ba is projected on for the shares, and not for the counts.", "The d shell of Ba is wide enough to take in part of the neighbours' states, so its weight in the filled states can be too high.", "These states are calculated without spin–orbit coupling, which would split Ba 5p.", "The remaining notes are on the crystal's structure and ground state.", "r²SCAN can choose the wrong magnetic order, or give one to a crystal that really has none."], "caution": "The crystal's structure or ground state is in some doubt; see the notes after the results.", "structure": {"cell": {"a": 5.073, "c": 5.644}, "sites": [["Ba", "1a", 0, 0, 0], ["Al", "1d", "1/3", "2/3", 0.5], ["Ru", "1f", "2/3", "1/3", 0.5], ["O", "6l", 0.411, 0.0017, 0.6932]], "relaxed_in": "r²SCAN", "starting_structure": "a calculated one from the Alexandria database"}, "values": {"filled_shells": {"Ba 5p": {"electrons_per_atom": 5.9, "centre_eV": -10.69, "lower_mark_eV": -10.8, "upper_mark_eV": -9.8}, "Al 3p": {"electrons_per_atom": 0.6, "centre_eV": -4.25, "lower_mark_eV": -6.5, "upper_mark_eV": -1.8}, "Ru 4d": {"electrons_per_atom": 5.3, "centre_eV": -5.37, "lower_mark_eV": -6.5, "upper_mark_eV": -1.6}, "O 2p": {"electrons_per_atom": 4.9, "centre_eV": -2.76, "lower_mark_eV": -5.9, "upper_mark_eV": -1.0}}, "shares_within_0.3_eV_of_the_valence_band_top_percent": {"O 2p": 57, "Ru 4d": 37, "Ba 5d": 2, "Al 3p": 1, "the rest": 3}, "shares_within_0.3_eV_of_the_conduction_band_bottom_percent": {"O 2p": 49, "Ru 4d": 43, "Ba 5d": 2, "Al 3p": 1, "the rest": 4}, "shares_of_the_highest_filled_state_percent": {"O 2p": 61, "Ru 4d": 35, "Ba 5d": 1, "Al 3p": 1, "the rest": 2}, "shares_of_the_lowest_empty_state_percent": {"Ru 4d": 46, "O 2p": 46, "Ba 5d": 2, "the rest": 7}}, "ground_state": {"method": "r²SCAN", "program": "our DFT code", "energy_above_hull_meV_per_atom": 95, "magnetic_order": "antiferromagnetic"}, "notes_on_the_results": {"notes": ["The highest energy at which Ba 5p holds most of the states is −10.53 eV, and the next band begins 3.65 eV above that.", "The remaining notes are on the crystal's structure and ground state.", "Without a U, the gap in r²SCAN of a compound with moments on an open d shell can be several times too narrow.", "The ground state leaves out spin–orbit coupling, which is strong on Ru, and can change or remove the moments, and with them the order and any gap."]}, "run_times": {"this_property": ["Our DFT code, r²SCAN single point with density of states, 2 runs (18 atoms, 7×7×7 k-mesh, 13×13×13 k-mesh for the density of states, spin-polarised): 3.2 to 3.3 min each on 16 vCPUs (AMD EPYC).", "Of these, the runs added for the analysis of the shells (methods run: r²SCAN) used 53 vCPU-minutes.", "Of these, the runs added for the analysis of the band edges (methods run: r²SCAN) used 51 vCPU-minutes.", "A calculation may also rest on runs that weren't added for it."]}}